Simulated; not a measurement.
{"formula": "La3BO3N2", "space_group": "Pnma", "property": "band gap", "method": {"name": "HSE06, without phonons or spin–orbit coupling, but for the values that name the coupling", "program": "dft", "known_error": "In our tests on 150 semiconductors to which it gave 1 to 4 eV, HSE06 missed the measured gap by 0.3 eV on average, and was up to about 1 eV too narrow in ionic ones."}, "structure": {"cell": {"a": 12.721, "b": 3.706, "c": 11.029}, "sites": [["La", "4c", 0.1146, 0.25, 0.1101], ["La", "4c", 0.1275, 0.25, 0.7253], ["La", "4c", 0.3844, 0.25, 0.9172], ["B", "4c", 0.2902, 0.25, 0.4181], ["O", "4c", 0.4032, 0.25, 0.4211], ["O", "4c", 0.4464, 0.25, 0.7102], ["O", "4c", 0.4668, 0.25, 0.1102], ["N", "4c", 0.2329, 0.25, 0.5319], ["N", "4c", 0.2384, 0.25, 0.3002]], "relaxed_in": "r²SCAN", "starting_structure": "a calculated one from the Materials Project"}, "values": {"band_gap_eV": 2.15, "gap_type": "direct", "valence_top_at": "Γ", "conduction_bottom_at": "Γ", "least_direct_gap_eV": 2.15, "band_gap_with_spin_orbit_eV": 2.15}, "ground_state": {"method": "r²SCAN", "program": "dft", "energy_above_hull_meV_per_atom": 7, "band_gap_eV": 1.5, "magnetic_order": "none"}, "notes_on_the_results": {"notes": ["Spin–orbit coupling doesn't change the gap in r²SCAN on this structure, and so is taken not to change HSE06's."]}, "run_times": {"this_property": ["HSE06 single point (36 atoms, 32 k-points): 25 s on 32 vCPUs (AMD EPYC).", "r²SCAN+SOC single point with band energies (36 atoms, 20 k-points, with a search for the band edges over many further k-points): 50 s on 16 vCPUs (AMD EPYC).", "Together these used 27 vCPU-minutes.", "Of these, the runs added for a study of the band edges with spin–orbit coupling (methods run: r²SCAN+SOC) used 13 vCPU-minutes.", "A calculation may also rest on runs that weren't added for it."]}}